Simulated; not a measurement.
{"formula": "Pd5HgSe", "space_group": "P4/mmm", "property": "band gap", "method": {"name": "HSE06, without phonons or spin–orbit coupling, but for the values that name the coupling", "program": "dft", "known_error": "In our tests HSE06 closed several narrow gaps, of up to 0.3 eV, and an optical one of 0.75 eV. A zero can also be false where the real crystal has a lower symmetry."}, "notes": ["The calculation keeps the crystal's symmetry, so it could miss a gap that needs orbitals or charges to order, or atoms to pair."], "values": {"band_gap_eV": 0.0, "band_gap_with_spin_orbit_eV": 0.0}, "structure": {"cell": {"a": 4.041, "c": 7.104}, "sites": [["Pd", "1a", 0, 0, 0], ["Pd", "4i", 0, 0.5, 0.2859], ["Hg", "1c", 0.5, 0.5, 0], ["Se", "1b", 0, 0, 0.5]], "relaxed_in": "r²SCAN", "starting_structure": "a calculated one from the Materials Project"}, "ground_state": {"method": "r²SCAN", "program": "dft", "energy_above_hull_meV_per_atom": 0, "band_gap_eV": 0.0, "band_gap_with_spin_orbit_eV": 0.0, "magnetic_order": "none"}, "notes_on_the_results": {"notes": ["When HSE06 is made self-consistent with spin–orbit coupling, there is still no gap."]}, "run_times": {"this_property": ["HSE06 single point with band energies (7 atoms, 128 k-points, bands at 9 k-points): 2.1 min on 16 vCPUs (AMD EPYC).", "HSE06 single point (7 atoms, 128 k-points): 26 s on 16 vCPUs (AMD EPYC).", "r²SCAN+SOC single point with band energies (7 atoms, 216 k-points, with a search for the band edges over many further k-points): 15 s on 16 vCPUs (AMD EPYC).", "HSE06+SOC single point with band energies (7 atoms, 128 k-points, bands at 4 k-points): 5.5 min on 16 vCPUs (AMD EPYC).", "Together these used 2.2 vCPU-hours."]}}